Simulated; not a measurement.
{"formula": "Y2InGa3", "space_group": "Fmmm", "property": "Bader charges", "method": {"name": "r²SCAN, with Bader's analysis of the density", "program": "our DFT code", "known_error": "In our tests on over 100 crystals, our DFT code's and VASP's mean charges of an element differed by 0.01 e in the median, and by about 0.3 e at most, in perchlorates, where our DFT code's match a calculation with all the electrons."}, "notes": ["A Bader charge is not an oxidation state: in a salt it's usually smaller, and in an alloy it also counts how the atoms share the space.", "Our own script averages the atoms' charges, and gives any maximum of the density on a bond between two like atoms of a non-metal or metalloid to those atoms.", "Electrons between the atoms, as in an electride, count as an atom's unless the density has a maximum there."], "caution": "The crystal's structure or ground state is in some doubt; see the notes after the results.", "values": {"mean_charges_e": {"Y": 1.63, "In": -0.87, "Ga": -0.8}, "mean_basin_volumes_Å3": {"Y": 17.5, "In": 28.0, "Ga": 23.6}}, "structure": {"cell": {"a": 8.347, "b": 8.604, "c": 14.906}, "sites": [["Y", "8f", 0.25, 0.25, 0.25], ["Y", "8g", 0.2478, 0, 0], ["In", "8i", 0, 0, 0.3336], ["Ga", "8i", 0, 0, 0.1617], ["Ga", "16m", 0, 0.2425, 0.0807]], "relaxed_in": "r²SCAN", "starting_structure": "a calculated one from the Alexandria database"}, "ground_state": {"method": "r²SCAN", "program": "our DFT code", "energy_above_hull_meV_per_atom": 65, "magnetic_order": "none"}, "notes_on_the_results": {"notes": ["The remaining notes are on the crystal's structure and ground state.", "The crystal's relaxation moved far from the starting structure."]}, "run_times": {"this_property": ["Our DFT code, r²SCAN single point with Bader charges (12 atoms, 360 k-points): 8 s on 16 vCPUs (AMD EPYC)."]}}